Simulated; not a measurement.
{"formula": "Zr4GeAs", "space_group": "P4/mcc", "property": "plasma frequency and Fermi velocity", "method": {"name": "r²SCAN", "program": "The DFT code and BoltzTraP2 26.3.1", "known_error": "In our tests on 28 metals, its plasma frequencies missed the measured ones by 13% in the median and were mostly too high, most of all in the magnets Fe and FeSn, at 1.7 and 2.6 times the measured."}, "notes": ["BoltzTraP2 interpolated the bands from 231 irreducible k-points. The sums over the Fermi surface are at 300 K, without spin–orbit coupling. The plasma frequency is Drude's, unscreened. All electrons are taken to have one mean free path λ, which isn't calculated. Correlations that make electrons heavier are left out."], "values": {"plasma_frequency_eV": 3.38, "rms_fermi_velocity_1e5_m_per_s": 5.22, "resistivity_times_mean_free_path_1e-16_ohm_m2": 24.7, "lowest_plasma_frequency_eV": 1.85, "highest_plasma_frequency_eV": 5.23, "resistivity_times_mean_free_path_along_best_axis_1e-16_ohm_m2": 11.3, "resistivity_times_mean_free_path_along_worst_axis_1e-16_ohm_m2": 61.3}, "structure": {"cell": {"a": 6.606, "c": 5.471}, "sites": [["Zr", "8m", 0.1572, 0.343, 0], ["Ge", "2a", 0, 0, 0.25], ["As", "2c", 0.5, 0.5, 0.25]], "relaxed_in": "r²SCAN", "starting_structure": "a calculated one from the Alexandria database"}, "ground_state": {"method": "r²SCAN", "program": "dft", "energy_above_hull_meV_per_atom": 17, "magnetic_order": "none"}, "notes_on_the_results": {"notes": ["The plasma frequency is 1.85 eV in the ab plane and 5.23 along c, with a root mean square of 3.38. On their own k-mesh, these sums have 0.32 states per eV and atom at the Fermi level.", "The resistivity times λ is 61.3 × 10⁻¹⁶ Ω m² in the ab plane and 11.3 along c, with a harmonic mean of 24.7."]}, "run_times": {"this_property": ["r²SCAN single point with band energies (12 atoms, 180 k-points, bands at 42 k-points): 21 s on 4 vCPUs (AMD EPYC).", "r²SCAN single point with band energies, 4 runs (12 atoms, 180 k-points): from 11 s (bands at 96 k-points) to 20 s (bands at 320 k-points) on 16 vCPUs (AMD EPYC), summing to 66 s.", "BoltzTraP2, band interpolation and Boltzmann transport, 3 runs (12 atoms, 7 bands): from 3 s (42 irreducible k-points) to 4 s (231 irreducible k-points) on 4 vCPUs (AMD EPYC), summing to 10 s.", "Together these used 20 vCPU-minutes."]}}